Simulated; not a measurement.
{"formula": "TaNb3In", "space_group": "C2/m", "property": "electric field gradients and quadrupole couplings", "method": {"name": "r²SCAN", "program": "dft", "known_error": "In our tests on 74 crystals, 83 quadrupole couplings of various elements lay typically 10% from the measured ones, and within 25% four times in five, though small ones can be far off."}, "notes": ["The gradients are for atoms at rest. Vzz is the tensor's principal value of largest size. A coupling is the size of eQVzz/h, for the isotope's tabulated quadrupole moment Q (Stone, IAEA, INDC(NDS)-0833, 2021). A site's number counts its element's sites in the structure's order.", "Spin–orbit coupling is left out, which can move the gradients at and beside Ta and In. In our tests it moved some heavy elements' by next to nothing, and Bi's in Bi₂Se₃ by over half."], "values": {"sites": {"Ta": {"Vzz_1e21_V_per_m2": 18.4, "asymmetry": 0.64, "isotope": "181Ta", "quadrupole_coupling_size_MHz": 1407, "highest_NQR_line_MHz": 289}, "Nb1": {"Vzz_1e21_V_per_m2": 8.64, "asymmetry": 0.46, "isotope": "93Nb", "quadrupole_coupling_size_MHz": 66.8, "highest_NQR_line_MHz": 10.9}, "Nb2": {"Vzz_1e21_V_per_m2": -5.67, "asymmetry": 0.24, "isotope": "93Nb", "quadrupole_coupling_size_MHz": 43.8, "highest_NQR_line_MHz": 7.27}, "Nb3": {"Vzz_1e21_V_per_m2": -5.9, "asymmetry": 0.3, "isotope": "93Nb", "quadrupole_coupling_size_MHz": 45.6, "highest_NQR_line_MHz": 7.55}, "In1": {"Vzz_1e21_V_per_m2": 9.85, "asymmetry": 0.44, "Vzz_axis": "towards a neighbouring In", "isotope": "115In", "quadrupole_coupling_size_MHz": 184, "highest_NQR_line_MHz": 30.1}, "In2": {"Vzz_1e21_V_per_m2": 9.91, "asymmetry": 0.57, "Vzz_axis": "towards a neighbouring In", "isotope": "115In", "quadrupole_coupling_size_MHz": 185, "highest_NQR_line_MHz": 30.0}}}, "structure": {"cell": {"a": 14.371, "b": 4.761, "c": 5.753, "beta": 107.82}, "sites": [["Ta", "4i", 0.2091, 0, 0.3083], ["Nb", "4i", 0.2072, 0, 0.8042], ["Nb", "4i", 0.3946, 0, 0.1106], ["Nb", "4i", 0.3976, 0, 0.6143], ["In", "2a", 0, 0, 0], ["In", "2c", 0, 0, 0.5]], "relaxed_in": "r²SCAN", "starting_structure": "a calculated one from the Alexandria database"}, "ground_state": {"method": "r²SCAN", "program": "dft", "energy_above_hull_meV_per_atom": 57, "magnetic_order": "none"}, "notes_on_the_results": {"notes": ["By Löwdin's projections, In1's p orbital along the axis of Vzz holds 0.72 electrons, and the two across it 0.88 each on average; In2's p orbital along the axis of Vzz holds 0.72 electrons, and the two across it 0.87 each on average. These counts move charge from anions to cations, so they compare only between sites with like neighbours, and to about 0.03 electron. In our tests an imbalance of under 0.2 electron followed the gradient poorly.", "At Ta, Nb1, Nb2 and Nb3, a coarser mesh of k-points may change the gradient by up to a quarter, or by 0.04 × 10²¹ V/m² where it is small."]}, "run_times": {"this_property": ["r²SCAN single point with electric field gradients, 2 runs (10 atoms): 20 s (1,125 k-points) and 46 s (2,592 k-points) on 16 vCPUs (AMD EPYC).", "r²SCAN single point (10 atoms, 576 k-points): 15 s on 16 vCPUs (AMD EPYC).", "Together these used 22 vCPU-minutes."]}}